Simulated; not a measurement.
{"formula": "Fe5Co3", "space_group": "Im-3m", "property": "optical response and colour of a metal", "method": {"name": "r²SCAN", "program": "dft", "known_error": "In our tests on 21 metals, its reflectance near 633 nm missed the measured one by 4 percentage points in the median, but by 19 to 28 in copper, TiN and AuAl₂, and in an earlier test by 38 in VN."}, "notes": ["The spectrum is that of independent particles, without local fields or spin–orbit coupling. The free electrons' damping isn't calculated, but taken as 0.1 eV. The transitions between bands are smeared by 0.1 eV, and their lifetimes, which would smooth peaks and dips, are left out.", "A reflectance is a flat surface's at normal incidence, and the colour is that of its mirror reflection in daylight. They and ε are means over polarisations. The film is free-standing and has that mean ε, and the sunlight is AM1.5G. The sphere is far smaller than the wavelength, and a value for a range is a mean over photon energy. The dip is the lowest clear local minimum from 390 to 750 nm, and its place is only rough.", "These are the figures of the magnetic order that is given, and can change much with that order. The plasma energy and colour can be far off if the moments are false.", "The lowest plasmon is taken as the first energy at which ε₁ rises through zero with an ε₂ under 2, or under 5 if that zero is sharp. The strongest peak of energy loss can lie far higher.", "The remaining notes are on the crystal's structure and ground state.", "r²SCAN can give a metal moments that are too large, or that the real one lacks, and can choose the wrong order."], "structure": {"cell": {"a": 5.672}, "sites": [["Fe", "2a", 0, 0, 0], ["Fe", "8c", 0.25, 0.25, 0.25], ["Co", "6b", 0, 0.5, 0.5]], "relaxed_in": "r²SCAN", "starting_structure": "a calculated one from the Materials Project"}, "values": {"unscreened_plasma_energy_of_free_electrons_eV": 6.07, "lowest_plasmon_eV": 6.96, "interband_onset_eV": null, "reflectance_percent": {"450 nm": 53, "550 nm": 51, "633 nm": 53, "650 nm": 54}, "permittivity_at_633_nm": {"ε1": -0.56, "ε2": 18}, "dip_in_reflectance": {"wavelength_nm": 530, "reflectance_percent": 50}, "interband_ε2": {"0.5 eV": 22, "0.75 eV": 35, "1 eV": 35, "1.25 eV": 21, "1.5 eV": 22, "2 eV": 18, "3 eV": 18, "5 eV": 5.4}, "plasmonic_quality_−ε1/ε2_at_633_nm": 0.03, "colour_CIELAB": {"L*": 77, "a*": 2, "b*": -2, "C*": 3}, "sunlight_absorbed_by_an_opaque_piece_percent": 38, "daylight_through_a_10_nm_film_percent": 24, "absorption_of_a_small_sphere_in_water_um2_per_um3": {"400 to 700 nm": 13, "700 to 1350 nm": 5.6}, "mean_interband_ε2_from_800_to_2500_nm": 29}, "ground_state": {"method": "r²SCAN", "program": "dft", "energy_above_hull_meV_per_atom": 0, "magnetic_order": "ferromagnetic"}, "notes_on_the_results": {"notes": ["The mean ε₁ first rises through zero at 2.04 eV, but with an ε₂ of 18 that is too damped to count as a plasmon. The lowest zero that is sharp, or has little loss, is the plasmon at 6.96 eV.", "Up to 8 eV, the mean ε₂ of the transitions between bands has local peaks of 51 at 0.9 eV and 6.9 at 7.5 eV. It is already over 1 at 0.3 eV, the lowest energy that is looked at, so no onset is given. A clear window, in which it stays under 1 just above the plasmon, is looked for only where the plasmon lies under 5 eV.", "The absorption of a small sphere of it in water has no strong, clear peak between 0.5 and 5 eV, but rises to 86 μm² per μm³ by 5 eV. The sphere's plasmon needs ε₁ near −3.5 and a small ε₂."]}, "run_times": {"this_property": ["r²SCAN single point with independent-particle optics (8 atoms, 10×10×10 k-mesh, 71 empty bands, spin-polarised): 22 min on 4 vCPUs (AMD EPYC)."]}}